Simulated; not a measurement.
{"material": "amorphous Si₄₄B₃₇P₁₉ oxide", "nominal_atomic_percent": {"B": 12.71, "O": 65.64, "P": 6.53, "Si": 15.12}, "how_its_cells_were_made": "The learned potential PET-MAD-S 1.6 cooled 6 melts of about 99 atoms (starting temperature 4300 to 4500 K) at 120 K/ps, with its pressure corrected to DFT's, to 45% of their starting temperature, and then to 300 K in a few ps. VASP, in r²SCAN+rVV10 without spin, then relaxed each glass's atoms and volume at 0 K. Springs kept the hot anions from pairing. So fast a quench leaves more disorder than a real glass has, and the composition may really crystallise or unmix.", "cell": "Number 2 of 6. One cell's values scatter about the glass's.", "atoms_in_the_cell": {"B": 12, "O": 63, "P": 6, "Si": 15}, "structure": {"method": "A learned potential's quench, last relaxed in r²SCAN+rVV10 by our DFT code.", "cubic_cell_side_angstrom": 10.964, "positions_angstrom": {"B": [[4.14, 4.32, 1.26], [5.72, 4.83, 3.73], [9.82, 7.6, 6.84], [10.06, 4.27, 8.77], [6.51, 4.76, 6.01], [1.76, 10.19, 5.2], [1.4, 7.64, 7.21], [4.14, 9.11, 10.67], [10.14, 5.95, 5.12], [1.86, 9.83, 7.8], [10.81, 0.95, 5.03], [3.48, 5.72, 3.18]], "O": [[5.4, 2.97, 8.76], [0.93, 3.63, 5.94], [0.05, 7.89, 7.4], [10.08, 1.26, 10.35], [9.18, 10.68, 8.41], [4.49, 9.69, 9.5], [8.82, 8.52, 6.85], [5.04, 7.88, 7.69], [0.01, 4.78, 2.25], [6.22, 4.95, 2.45], [3.54, 5.39, 1.84], [7.54, 0.6, 10.6], [5.57, 0.24, 4.52], [9.24, 7.46, 9.93], [1.58, 8.81, 4.81], [6.64, 7.5, 2.28], [6.12, 6.02, 6.33], [5.86, 1.86, 6.58], [9.55, 6.36, 6.28], [4.05, 3.09, 1.91], [3.99, 1.34, 0.03], [10.87, 1.8, 1.73], [3.97, 0.7, 2.47], [2.85, 9.17, 0.14], [10.67, 1.42, 6.36], [8.91, 3.39, 2.62], [7.68, 1.96, 8.37], [1.73, 10.46, 6.65], [6.95, 9.48, 8.49], [4.76, 5.47, 8.58], [8.46, 0.89, 2.08], [9.29, 9.78, 10.85], [7.52, 10.73, 6.25], [5.04, 8.45, 0.48], [4.75, 4.39, 0.03], [5.0, 10.41, 7.01], [3.03, 10.66, 4.68], [9.65, 4.8, 4.52], [0.96, 10.92, 0.51], [6.04, 1.69, 1.52], [8.65, 5.85, 2.6], [1.9, 6.74, 6.32], [9.98, 3.49, 7.63], [2.57, 6.58, 3.66], [7.47, 5.89, 0.27], [0.29, 4.36, 9.45], [1.32, 2.34, 10.76], [8.97, 4.9, 9.26], [9.85, 7.88, 1.42], [6.52, 4.32, 4.73], [2.22, 8.48, 7.92], [6.68, 10.07, 1.66], [0.42, 8.55, 10.43], [9.9, 1.57, 4.19], [0.66, 0.02, 4.6], [1.62, 10.49, 9.01], [4.45, 5.21, 4.03], [2.91, 3.82, 9.3], [4.68, 9.19, 3.05], [6.95, 3.98, 7.07], [1.13, 2.28, 8.12], [0.09, 6.69, 4.46], [7.11, 6.61, 8.74]], "P": [[6.56, 2.63, 7.75], [9.7, 4.74, 2.94], [0.32, 1.32, 0.35], [4.47, 1.67, 1.37], [0.24, 2.77, 6.89], [9.94, 8.36, 0.06]], "Si": [[9.52, 1.9, 2.7], [8.93, 0.12, 9.94], [1.45, 3.24, 9.38], [7.16, 0.55, 1.21], [4.47, 4.14, 9.43], [8.2, 6.19, 9.83], [5.99, 0.3, 6.06], [1.52, 9.74, 10.42], [4.26, 10.63, 3.73], [5.77, 6.48, 7.85], [1.59, 7.23, 4.77], [5.74, 8.78, 1.9], [7.24, 6.07, 1.86], [8.15, 9.85, 7.46], [5.35, 9.37, 8.2]]}}, "density": {"method": "The volume that VASP's r²SCAN+rVV10 gave after the learned potential's quench.", "known_error": "It was 4% from the measured density (root mean square) in 45 oxide glasses and dense films.", "g_per_cm3": 2.2}, "thermal_conductivity": {"method": "Calculated by the harmonic theory of Allen and Feldman, in r²SCAN+rVV10 without spin, by our plane-wave PAW DFT code. That relaxed the cell's atoms again at its volume, to 0.003 eV/Å, and found its force constants by perturbation theory, at 500 eV and Γ. They were interpolated to 4×4×4 wavevectors, with the long-ranged forces of the Born charges. A mode's diffusivity sums its couplings to the others by the heat flux, and we gave that sum's delta function a Gaussian's standard deviation of 1.8 meV, which is four spacings of the lower half of the modes. The modes have Bose–Einstein statistics, and the structure is frozen at every temperature. Anharmonicity, the long free paths of sound waves, any electrons' heat and a film's interfaces are left out.", "known_error": "It usually reads low, and it failed its check on films. For about 55 bulk oxide glasses at room temperature, it gave a median 0.8 of the measured value, and 0.65 to 1.1 for eight in ten. About a quarter of those were measured as diffusivities, which we multiplied by our own heat capacities. For 19 oxide and nitride films the median was 0.8 too, but that range was 0.5 to 1.6, and it predicted the changes between one laboratory's films no better than assuming none. In–Zn and In–Ga–Zn oxides read 0.45 to 0.75, and no oxide of Hf or Zr could be checked. Other temperatures are nearly unchecked, and the cold values can be much lower still, as Si₃N₄'s was at 100 K.", "at_300_k_w_per_m_k": 0.779, "along_x_y_and_z_at_300_k_w_per_m_k": [0.732, 0.844, 0.762], "by_temperature_w_per_m_k": {"100 K": 0.412, "150 K": 0.548, "200 K": 0.647, "250 K": 0.721, "300 K": 0.779, "400 K": 0.863, "500 K": 0.92, "600 K": 0.958}}, "dielectric_response": {"method": "Perturbation theory in r²SCAN+rVV10 by our DFT code, on a shifted 2×2×2 mesh, with the ions' part from the harmonic modes at Γ. One soft mode can dominate that part in a cell.", "known_error": "These weren't themselves checked against measurements. In 356 oxide cells both constants were a median 2% above those of a method in VASP, whose static constant erred by about 25% against measured oxides. That one was 1.6 to 1.8 times too high for five of nine films with much La or Zr, and only 0.4 to 0.6 of the four highest measured constants, those of Nb₂O₅, SrTa₂O₆, LaLuO₃ and a bismuth borate.", "electronic_dielectric_constant": 2.19, "static_dielectric_constant": 3.94, "mean_born_charges_e": {"B": 2.3, "O": -1.56, "P": 3.41, "Si": 3.34}}, "run_times": ["r²SCAN+rVV10 relaxation, perturbation theory with a field and Allen–Feldman sums in our DFT code (96 atoms): 443 s on 16 vCPUs (AMD EPYC)."]}